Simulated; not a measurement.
{"material": "amorphous Ge₁₅Se₈₅", "family": "selector and phase-change alloys", "design": {"base": "Se", "second": "Ge", "second_percent": 15, "third": null, "third_percent": 0, "fourth": null, "fourth_percent": 0}, "nominal_atomic_percent": {"Ge": 15.0, "Se": 85.0}, "method": "One cell of this glass, which learned potentials quenched from the melt and DFT then relaxed. One cell's values scatter about the glass's. The melts were cooled under a load, which was chosen to bring six trial glasses near their measured densities. So fast a quench leaves more disorder than a real glass has, and the composition may really crystallise or unmix. VASP then calculated the cells in r²SCAN+rVV10 at one k-point, without spin. A cell counts as relaxed if no force is over 0.15 eV/Å. A learned potential proposes how the ions follow a strain or a field, and directions in which it slides are pinned. That can leave one cell's modulus a fifth too high. The moduli are Voigt's averages, an upper bound. Neighbours are counted within 0.4 Å of the sum of their covalent radii but not across four-membered rings, and their means are over the atoms. The mean bond length averages each kind of bond's median. The formation energy is from the elements' crystals and molecules, whose runs had their own cutoff and k-meshes, with no correction. The electrons' responses are plain r²SCAN's. The spectrum is of independent electrons on a finer mesh, with the empty bands raised by HSE06's shift. Tauc's line is fitted where α is 100,000 to 400,000 per cm. The index is at 1550 nm, from that spectrum alone. The index leaves out the defects' absorption, below the Tauc gap or under 0.25 eV in r²SCAN. A nearly gapless cell's index can be a fifth from the others'.", "check_against_measurements": {"summary": "Against measurements on chalcogenide films and glasses, this method's mean error, and its root-mean-square error in a change, were: density 3% low and 4% (32 cases, and 1 with no value); Young's modulus 14% low and 20% (32 cases); index 7% high and 11% (18 cases); dielectric constant κ 4% high and 24% (8 cases, and 2 with no value); Tauc gap 22% low and 29% (27 cases). Over amorphous materials of all sorts, they were 1% high and 2% for 50 bond lengths, and 1% high and 13% for 53 coordination numbers. Between like materials the Tauc gap did no better than predicting no change. There were too few cases to judge dielectric constant κ. No formation energy or thermal conductivity was compared.", "properties": {"density": {"bar": "met", "least_change_taken_as_resolved": "10%"}, "Young's modulus": {"bar": "missed, with an error in a change of 20%, against a bar of 13% and 44% for predicting no change", "least_change_taken_as_resolved": "22%"}, "refractive index": {"bar": "missed, with an error in a change of 11%, against a bar of 3.5% and 22% for predicting no change", "least_change_taken_as_resolved": "13%"}, "mean bond length": {"bar": "missed, with an error in a change of 2.7% among films, against a bar of 2% and 22% for predicting no change", "least_change_taken_as_resolved": "4%"}, "mean coordination number": {"bar": "missed, with an error in a change of 13% (15% among films), against a bar of 10% and 69% for predicting no change", "least_change_taken_as_resolved": "17%"}}, "failed": {"Tauc gap, between like materials": "an error in a change of 29%, against a bar of 9% and 24% for predicting no change"}}, "atoms_in_the_cell": {"Ge": 15, "Se": 85}, "density_g_per_cm3": 4.142, "youngs_modulus_gpa": 11.857, "mean_coordination": 2.3, "mean_bond_length_angstrom": 2.37, "formation_energy_ev_per_atom": -0.044, "static_dielectric_constant": 7.363, "refractive_index": 2.479, "tauc_gap_ev": 1.633, "bulk_modulus_gpa": 9.965, "shear_modulus_gpa": 4.554, "electronic_dielectric_constant": 6.152, "hse06_gap_between_levels_at_gamma_ev": 1.984, "failures": [], "structure_from_the_learned_potential": {"cubic_cell_side_angstrom": 14.571, "positions_angstrom": {"Ge": [[12.695, 3.13, 6.137], [7.059, 9.201, 6.101], [8.688, 1.379, 11.563], [9.722, 6.763, 12.542], [1.705, 9.871, 8.356], [11.084, 5.263, 4.235], [14.32, 1.677, 13.17], [2.895, 7.246, 10.405], [12.742, 4.856, 12.656], [4.535, 3.381, 2.085], [3.134, 3.951, 8.536], [4.042, 10.6, 11.072], [12.46, 3.099, 1.216], [0.375, 1.183, 7.985], [10.951, 0.142, 0.024]], "Se": [[3.407, 8.212, 8.327], [12.284, 5.449, 6.257], [8.045, 9.928, 4.066], [13.931, 6.355, 14.106], [10.167, 10.898, 6.457], [14.068, 8.908, 8.65], [14.469, 2.619, 4.634], [1.375, 6.123, 13.018], [0.763, 7.393, 2.218], [13.487, 8.814, 2.414], [6.326, 11.428, 13.501], [11.489, 6.099, 11.06], [5.325, 3.605, 7.713], [6.161, 6.026, 13.014], [1.548, 0.248, 12.55], [4.131, 12.129, 12.887], [8.835, 1.027, 13.901], [4.987, 10.426, 6.262], [3.351, 1.748, 12.596], [12.881, 4.885, 2.706], [8.309, 8.3, 11.34], [2.955, 5.484, 5.27], [13.765, 10.289, 0.607], [11.447, 9.982, 10.367], [6.472, 6.878, 6.175], [12.513, 0.146, 12.817], [11.468, 1.157, 2.12], [6.988, 6.521, 8.442], [9.42, 10.284, 11.664], [2.705, 13.361, 1.605], [0.387, 0.568, 5.693], [9.223, 5.79, 8.433], [10.889, 7.867, 14.267], [12.061, 13.64, 9.227], [13.466, 8.887, 6.356], [5.312, 6.586, 0.568], [8.579, 6.693, 2.312], [4.73, 1.748, 6.369], [10.354, 12.447, 0.674], [6.595, 2.523, 11.325], [12.198, 12.087, 10.983], [5.427, 0.718, 10.381], [14.45, 13.634, 8.954], [0.153, 2.556, 0.731], [11.136, 3.685, 13.911], [8.74, 9.585, 7.778], [8.601, 13.839, 10.439], [2.005, 11.362, 10.161], [13.747, 12.345, 1.748], [13.242, 2.76, 8.386], [8.535, 14.281, 3.407], [4.73, 0.611, 14.22], [1.534, 4.88, 7.02], [10.357, 12.775, 2.964], [0.606, 7.069, 10.928], [1.705, 10.998, 6.23], [10.788, 1.868, 5.383], [7.097, 0.115, 8.837], [9.435, 3.592, 4.522], [8.922, 8.457, 0.826], [6.449, 12.359, 1.044], [3.964, 8.478, 12.134], [3.863, 0.01, 3.204], [5.613, 12.02, 7.902], [6.376, 2.081, 4.745], [9.399, 3.446, 8.542], [8.24, 4.983, 13.318], [2.384, 1.736, 9.137], [13.926, 11.134, 5.98], [14.202, 3.37, 11.508], [2.679, 8.41, 3.068], [3.456, 5.179, 0.959], [7.597, 13.306, 5.312], [3.832, 5.066, 10.547], [2.678, 7.855, 5.327], [4.954, 11.111, 2.352], [10.349, 2.789, 10.616], [6.243, 9.167, 2.768], [9.997, 7.334, 4.09], [6.017, 2.264, 0.621], [6.023, 4.191, 3.765], [9.475, 13.127, 6.72], [6.081, 10.762, 9.806], [1.101, 12.279, 3.015], [2.823, 2.105, 3.1]]}}, "structure_relaxed_by_dft": {"cubic_cell_side_angstrom": 14.624, "positions_angstrom": {"Ge": [[12.67, 3.103, 6.179], [7.144, 9.226, 6.106], [8.693, 1.396, 11.665], [9.762, 6.81, 12.596], [1.765, 9.857, 8.373], [11.142, 5.269, 4.224], [14.33, 1.713, 13.209], [2.932, 7.25, 10.437], [12.773, 4.895, 12.724], [4.524, 3.383, 2.071], [3.136, 3.958, 8.57], [4.08, 10.59, 11.116], [12.48, 3.105, 1.211], [0.353, 1.178, 8.029], [10.975, 0.165, 0.047]], "Se": [[3.505, 8.219, 8.375], [12.324, 5.435, 6.272], [8.097, 10.002, 4.064], [13.949, 6.446, 14.125], [10.18, 10.957, 6.447], [14.188, 8.879, 8.607], [14.448, 2.582, 4.674], [1.336, 6.179, 13.029], [0.837, 7.48, 2.153], [13.56, 8.806, 2.466], [6.413, 11.62, 13.497], [11.532, 6.133, 11.121], [5.347, 3.595, 7.803], [6.19, 6.117, 13.052], [1.489, 0.27, 12.574], [4.178, 12.18, 12.879], [8.86, 1.07, 14.021], [5.062, 10.437, 6.316], [3.308, 1.75, 12.57], [12.938, 4.885, 2.699], [8.403, 8.355, 11.33], [3.053, 5.43, 5.31], [13.696, 10.35, 0.701], [11.525, 10.049, 10.376], [6.512, 6.906, 6.186], [12.489, 0.215, 12.837], [11.5, 1.164, 2.15], [7.022, 6.626, 8.456], [9.514, 10.338, 11.693], [2.621, 13.469, 1.614], [0.355, 0.552, 5.737], [9.246, 5.803, 8.452], [10.895, 7.917, 14.356], [12.169, 13.698, 9.346], [13.592, 8.944, 6.299], [5.371, 6.581, 0.591], [8.59, 6.69, 2.355], [4.763, 1.814, 6.358], [10.368, 12.514, 0.654], [6.602, 2.521, 11.361], [12.339, 12.103, 11.084], [5.479, 0.699, 10.372], [14.532, 13.629, 8.922], [0.124, 2.565, 0.729], [11.157, 3.695, 13.959], [8.814, 9.597, 7.797], [8.638, 13.88, 10.599], [2.071, 11.389, 10.162], [13.722, 12.393, 1.876], [13.165, 2.628, 8.433], [8.53, 14.342, 3.445], [4.637, 0.599, 14.215], [1.556, 4.814, 6.976], [10.346, 12.842, 2.952], [0.618, 7.07, 10.888], [1.808, 10.995, 6.253], [10.741, 1.868, 5.431], [7.201, 0.09, 8.914], [9.46, 3.633, 4.53], [8.896, 8.45, 0.851], [6.467, 12.471, 1.029], [3.898, 8.495, 12.231], [3.835, 0.045, 3.172], [5.712, 11.993, 7.973], [6.423, 2.15, 4.751], [9.362, 3.459, 8.578], [8.265, 5.029, 13.319], [2.356, 1.757, 9.191], [14.09, 11.193, 6.033], [14.238, 3.422, 11.561], [2.754, 8.427, 3.091], [3.496, 5.188, 0.904], [7.632, 13.379, 5.378], [3.894, 5.079, 10.583], [2.756, 7.823, 5.33], [5.006, 11.19, 2.354], [10.331, 2.802, 10.637], [6.258, 9.225, 2.794], [10.025, 7.338, 4.123], [5.965, 2.192, 0.62], [6.061, 4.241, 3.693], [9.511, 13.181, 6.796], [6.13, 10.689, 9.865], [1.085, 12.34, 3.066], [2.824, 2.184, 3.198]]}}, "run_times": ["melt and quench on a learned NEP in LAMMPS, and an anneal on PET-MAD-S 1.6, 6 runs (100 atoms): 834 to 2,710 s each on 4 vCPUs (AMD EPYC, Intel Xeon).", "r²SCAN+rVV10 relaxation in VASP, 6 runs (100 atoms): 252 to 1,054 s each on 16 vCPUs (AMD EPYC, Intel Xeon).", "r²SCAN response to a field in VASP, 4 runs (100 atoms): 1,170 to 2,705 s each on 16 vCPUs (AMD EPYC, Intel Xeon).", "r²SCAN+rVV10 force constants in VASP, 4 runs (100 atoms): 428 to 719 s each on 16 vCPUs (AMD EPYC, Intel Xeon).", "r²SCAN+rVV10 elastic constants in VASP, 6 runs (100 atoms): 674 to 1,394 s each on 16 vCPUs (AMD EPYC, Intel Xeon).", "HSE06 levels in VASP, 4 runs (100 atoms): 200 to 323 s each on 16 vCPUs (AMD EPYC).", "r²SCAN optical spectrum in VASP, 4 runs (100 atoms): 406 to 716 s each on 16 vCPUs (AMD EPYC, Intel Xeon)."]}